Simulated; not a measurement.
{"property": "core-level binding energies and their shifts (XPS)", "surface": "GaN(0001), with OH on three in four of the top Ga atoms and H₂O on the rest", "species": "What this step leaves on the surface.", "step": "First ligand exchange, on GaN(0001), with OH on three in four of the top Ga atoms and H₂O on the rest: SiH₃(NiPr₂) binds at O–H and loses NiPr₂ as HNiPr₂", "equation": "O–H* + SiH₃(NiPr₂) → O–SiH₃* + HNiPr₂", "notation": "A star marks what is bound to the surface. NiPr₂ is diisopropylamido.", "molecules": ["SiH₃(NiPr₂), (diisopropylamino)silane (DIPAS)", "HNiPr₂, diisopropylamine"], "structure_from": "r²SCAN+rVV10 in our DFT code relaxed it, after a search with a learned potential. In that functional the step's energy is -0.75 eV, where a negative one is downhill. That doesn't show that the step occurs, and the product may have lower forms.", "series": ["Core levels after a step on several surfaces: SiH₃(NiPr₂) binds at X–H and loses NiPr₂ as HNiPr₂, changing the surface"], "slab": "The slab was cut from the bulk crystal, with 4 bilayers, and H on three in four of the back's N atoms, which fills its bands. The lowest 2 bilayers and those H are held. The top's arrangement is the lowest in DFT of several that annealing with the learned potential PET-MAD-S proposed. Here its cell has 48 N, 48 Ga, 12 O, 26 H and Si in all, on 1.05 nm², which makes 0.95 of the added species per nm². The slab is undoped, so the field of the crystal's spontaneous polarisation isn't screened by carriers. The clean face is metastable, as a rearranged form of a slab of 132 atoms lies about 0.3 eV lower in r²SCAN+rVV10.", "definition": "A binding energy is the energy that takes one electron out of that atom's core shell, with the other electrons relaxed and the nuclei held, as in the main line of an X-ray photoelectron spectrum (XPS). It counts from the clean face's vacuum level, with the substrate's own lines held where they are on the clean face, as spectra are aligned in practice. A measured spectrum counts from the sample's Fermi level, and so lies several eV lower, so it's the distances between the lines here, the substrate's included, that compare with one. A shift is this line less the other, so that a positive one is a higher binding energy. Its initial-state part is the change in the depth of the shell's Kohn–Sham level without a hole, and its final-state part is the rest, which is negative where the hole is better screened. Satellites, multiplets and vibrations are left out.", "method": "Plane-wave PAW DFT in VASP 6.6.1, in r²SCAN, HSE06 and PBEsol, all on that one structure, with a cutoff of 450 eV, real-space projectors, Gaussian smearing of 0.05 eV, a shifted 2×2 mesh, and the Coulomb kernel cut off across the vacuum. The PAW files are N_GW, Ga_d, O, H and Si_GW. Each energy is the difference of two self-consistent total energies, with and without the hole (ΔSCF). The hole is spherical and has no spin, and the rest of the core is frozen. The runs have no spin. The electron leaves the slab. Our own classical correction turns the thin slab, with a hole in every cell, into a thick solid with one hole. It treats the hole as a charge in a layered dielectric (after Komsa and Pasquarello, Phys. Rev. Lett. 110, 095505, 2013), whose permittivity is the slab's own answer to a field in r²SCAN. With a hole the bands' fillings are held, with few or no empty bands, so VASP's warnings of too few bands and of their order are expected. The energy is minimised until a step gains under 3 meV, or for at most 16 steps (twice, if those still gain over 30), in PBEsol from the ground state's orbitals, and then in each other functional from the last one's. That aims at the state which grows out of the ground state, though where the hole pulls an empty level down, electrons can drift into it. HSE06 took one point of that mesh, plus r²SCAN's change from there to the whole mesh. Charges are Bader's, from critic2, and count the hole's own. They're only a rough guide to a shift, since a hole makes its atom's basin swell, and the border between two atoms of one element moves easily. So a species' gain of Bader electrons overstates what the hole draws from the slab, most of all where its atom is bonded to the surface. A bond here is a distance within about 0.4 Å of the sum of two covalent radii. For H that is 0.3 Å, so a line's fragment may be named without an H that bridges to the surface.", "scale": "The calculation gives only differences, so each functional is made to match one measured line of each element, which no shift depends on: Si 2p3/2 at 107.1 eV in SiH4 gas (our estimate from the 107.3 eV that Ozaki et al., 2016 give for Si 2p, which we take for the doublet's centre); O 1s at 539.9 eV in H2O gas (as given by Ozaki et al., 2016); Ga 2p3/2 at 1116.4 eV from the Fermi level in gallium (as given by the X-Ray Data Booklet), with HSE06 made to match r²SCAN on GaMe3 gas instead; N 1s at 405.52 eV in NH3 gas (as given by Jana and Herbert, 2023). ", "known_errors": "Our lab check was on OH, water and small molecules on oxides, half of them on TiO₂. r²SCAN missed 14 measured shifts between two lines of one element in one sample by 0.30 eV on average, or 11% of their mean size (HSE06 by 0.31 eV and PBEsol by 0.29 eV), and by 1.1 at most, and had the right sign in 14 of the 14 of 0.2 eV or more. It missed 4 distances between lines of unlike elements by 0.34 eV on average, or 0.16% (HSE06 by 0.26 eV and PBEsol by 0.53 eV), and by 0.5 at most. That met our own marks. It had no case like this one, with such a species on this sort of substrate, so these values' errors may be larger. The scale of Ga is set in a metallic crystal, and carries over to other materials less well. On such scales r²SCAN's binding energies of gases were off from measurements by -0.1 to +0.1 eV for Sn, -1.2 to -0.3 eV for Ti, -1.1 to -0.3 eV for Cr, +0.3 to +0.4 eV for Fe and +0.2 to +0.9 eV for Co (at most 0.3%), and no other element was tested. A distance between such a line and another element's has that error too, and shifts between like compounds should be surer. On the molecules by which we chose the PAW files, r²SCAN's shifts differed on average from those of all-electron PySCF, whose whole core relaxes, by 0.18 eV for Si (7%; 6 molecules; 0.11 eV in the final-state part alone), 0.03 eV for O (2%; 8 molecules; 0.05 eV in the final-state part alone), 0.04 eV for Ga (2%; 4 molecules; 0.29 eV in the final-state part alone) and 0.04 eV for N (1%; 8 molecules; 0.02 eV in the final-state part alone). In tests on a few insulators and semiconductors, a line moved by 0.03 eV on average and 0.16 at most with the holes twice as far apart, at the same coverage (21 holes, in PBEsol); by 0.03 eV on average and 0.10 at most with a thicker slab (9 holes, in PBEsol); by 0.01 eV on average and 0.08 at most with a finer k-mesh (15 holes, in PBEsol); by 0.03 eV on average and 0.13 at most with a cutoff of 600 eV and exact projectors (9 holes, in r²SCAN). Between our thin slabs of one compound, the distance of the substrate's own lines from each other varies by up to about 0.4 eV (0.7 in SrTiO₃). No shift of a surface species from a free molecule was checked against measurements, and such a one also has the error of the face's vacuum level. The lines are for this coverage, and include the field of the species in the other cells. In three PBEsol tests outside metals, a quarter of the coverage moved a line by 0.14 to 0.37 eV, or 14 to 27% of the species' change to the vacuum level. A line also depends on its structure: bonds 0.02 Å shorter moved one molecule's Hf 4f by 0.22 eV.", "doubts_on_the_structure": ["Each line's atom is described by its bonds in the structure that was used."], "substrate": {"about": "Its own lines are of a hole on one atom near the clean slab's middle, which is only 6 Å under its outermost atoms, moved by their initial-state shifts to the mean of that element's atoms there.", "doubt": "This polar slab has a field of its own, which tilted the inner levels by about 0.12 eV a bilayer in a PBEsol test of one ending. That lowers the top's lines against the substrate's own by roughly 0.2 eV, which isn't taken out, and can be most of a shift.", "binding_energy_eV": {"Ga 2p3/2": {"r²SCAN": 1122.23, "HSE06": 1122.35, "PBEsol": 1122.02}, "N 1s": {"r²SCAN": 402.21, "HSE06": 402.36, "PBEsol": 402.37}}, "standard_deviation_of_those_atoms'_levels_in_r²SCAN_eV": {"Ga": 0.08, "N": 0.02}, "electronic_permittivity_in_the_slab's_middle_in_r²SCAN": 5.4, "change_of_the_vacuum_level_from_the_clean_face's_in_r²SCAN_eV": 0.11}, "lines": [{"line": "Si 2p3/2", "atom": "Si1", "which_is": "Si in SiH3, bonded to 3 H, and to O of the surface", "atoms_like_it_with_itself": 1, "bond_lengths_ang": {"H": [1.48, 1.49, 1.5], "surface O": [1.61]}, "height_over_the_clean_face's_outermost_heavy_atom_ang": 1.5, "binding_energy_eV": {"r²SCAN": 105.82, "HSE06": 105.88, "PBEsol": 105.72}, "shifts": [{"from": "free SiH3(NiPr2)'s Si bonded to 3 H and N", "eV": {"r²SCAN": -0.59, "HSE06": -0.57, "PBEsol": -0.66}, "initial-state_part_in_r²SCAN_eV": 0.36, "final-state_part_in_r²SCAN_eV": -0.95}], "in_r²SCAN": {"bader_charge_without_and_with_the_hole_e": [2.8, 2.21], "species'_gain_of_bader_electrons_with_the_hole": 0.29, "correction_for_the_hole's_images_already_included_eV": 3.53}}, {"line": "O 1s", "atom": "O2", "which_is": "surface O bonded to Ga, and to Si of the species", "atoms_like_it_with_itself": 1, "bond_lengths_ang": {"Ga": [1.81], "species Si": [1.61]}, "height_over_the_clean_face's_outermost_heavy_atom_ang": 0.0, "binding_energy_eV": {"r²SCAN": 535.61, "HSE06": 535.57, "PBEsol": 535.63}, "in_r²SCAN": {"bader_charge_without_and_with_the_hole_e": [-1.51, -0.87], "correction_for_the_hole's_images_already_included_eV": 3.27}}], "agreement_of_the_functionals": {"shifts_whose_sign_they_agree_on": 1, "shifts_whose_sign_they_disagree_on": 0, "their_mean_span": "0.09 eV, or 16% of the shifts' mean size"}, "clean_face's_top_atoms'_binding_energies_in_r²SCAN_eV": ["O bonded to 2 H and Ga, 0.0 Å deep: 538.25", "O bonded to H and Ga, 0.0 Å deep: 536.27"], "structure": {"about": "In Å, with z along the outward normal. The atoms with lines are numbered, and the rest of the species and the slab's nearest atoms follow.", "cell_ang": [[11.006, 0.0, 0.0], [-5.503, 9.531, 0.0], [0.0, 0.0, 24.0]], "atoms": ["Si1 0.00 0.00 0.00", "O2 0.12 0.52 -1.52", "H -0.96 -1.11 0.22", "H -0.39 1.15 0.86", "H 1.34 -0.47 0.49", "Ga 0.10 0.39 -3.32", "H 2.45 -0.96 -0.97", "H 0.36 2.89 -1.11", "H -0.11 -3.19 -0.96", "H -3.00 -2.00 -1.12", "O -3.07 -1.12 -1.52", "O 3.21 -0.89 -1.56", "O 0.59 -2.85 -1.52", "H 2.96 1.47 -1.02", "H -1.75 2.85 -1.31", "N -0.80 1.97 -4.00", "O -0.23 3.54 -1.52", "N 1.93 0.42 -3.98", "N -0.83 -1.21 -3.93", "O -2.58 2.31 -1.51", "O 2.94 2.31 -1.50", "Ga 0.10 3.57 -3.34", "Ga 2.85 2.01 -3.30"]}, "run_times": ["the ground state of a slab in VASP, in PBEsol and then r²SCAN, with its answer to a field (135 atoms): 1,380 s on 16 vCPUs (AMD EPYC).", "the ground state of a slab in VASP, in PBEsol and then r²SCAN and then HSE06 (135 atoms): 3,172 s on 16 vCPUs (AMD EPYC).", "a core hole of a slab in VASP, in PBEsol and then r²SCAN, 2 runs (135 atoms): 596 to 890 s each on 16 vCPUs (AMD EPYC, Intel Xeon).", "a core hole of a slab in VASP, in PBEsol and then r²SCAN and then HSE06, 2 runs (135 atoms): 2,038 to 2,129 s each on 16 vCPUs (AMD EPYC, Intel Xeon)."]}